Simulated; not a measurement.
{"formula": "Ge2Br3Cl", "space_group": "C2/m", "property": "spin–orbit splittings at the band edges", "method": {"name": "r²SCAN with spin–orbit coupling", "program": "dft", "known_error": "In our tests on 11 semiconductors with no atom heavier than tellurium, r²SCAN's split-off energies were typically 5% under the measured ones (in Carrier and Wei, arXiv:cond-mat/0403409), while its gaps are usually too narrow, and its spin splittings have had only one test against measurement (Sakano et al., arXiv:1205.3005)."}, "notes": ["The bands, and so the gap, were made self-consistent with spin–orbit coupling, with no atom moved.", "The crystal has an inversion, which with time reversal keeps every level twofold, so no band's spins are split.", "Coordinates of k are in the reciprocal axes of the conventional cell.", "The remaining notes are on the crystal's structure and ground state.", "The gap of a halide in r²SCAN+rVV10 is typically 25 to 35% too narrow, by our tests."], "values": {"r²SCAN_gap_without_the_coupling_eV": 2.46, "r²SCAN_gap_with_the_coupling_eV": 2.43, "valence_top_at": "near k = (0.99, 0.1, 0.01)", "conduction_bottom_at": "zone-boundary point k = (1, 0, 0)", "valence_spin_splitting_meV": 0, "valence_spin_splitting_coefficient_α_eV_Å": 0, "conduction_spin_splitting_meV": 0, "conduction_spin_splitting_coefficient_α_eV_Å": 0}, "structure": {"cell": {"a": 17.485, "b": 3.942, "c": 12.639, "beta": 125.81}, "sites": [["Ge", "4i", 0.1114, 0, 0.3675], ["Ge", "4i", 0.3787, 0, 0.1041], ["Br", "4i", 0.0515, 0, 0.6811], ["Br", "4i", 0.1748, 0, 0.0725], ["Br", "4i", 0.3317, 0, 0.4565], ["Cl", "4i", 0.4651, 0, 0.8366]], "relaxed_in": "r²SCAN+rVV10", "starting_structure": "a calculated one from the Alexandria database"}, "ground_state": {"method": "r²SCAN+rVV10", "program": "dft", "energy_above_hull_meV_per_atom": 26, "magnetic_order": "none"}, "notes_on_the_results": {"notes": ["Without the coupling, neither edge is a threefold level that lies clear of the other bands, so no split-off energy is given."]}, "run_times": {"this_property": ["r²SCAN single point, 2 runs (12 atoms): 15 s (36 k-points) and 32 s (120 k-points) on 4 vCPUs (Intel Xeon).", "r²SCAN single point with band energies (12 atoms, 36 k-points, bands at 82 k-points): 7 s on 16 vCPUs (AMD EPYC).", "r²SCAN single point with band energies, 2 runs (12 atoms, 36 k-points): 13 s (bands at 15 k-points) and 28 s (bands at 31 k-points) on 4 vCPUs (Intel Xeon).", "r²SCAN+SOC single point with band energies (12 atoms, 36 k-points, with a search for the band edges over many further k-points): 26 s on 16 vCPUs (Intel Xeon).", "Together these used 15 vCPU-minutes."]}}